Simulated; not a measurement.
{"formula": "LiMnAs", "space_group": "P4/nmm", "property": "phonon spectrum", "method": {"name": "harmonic phonons by finite displacements in r²SCAN", "program": "The DFT code for the forces and phonopy 4.13 for the interpolation, with our own scripts for the force constants and sums", "known_error": "In our tests of r²SCAN on magnetic insulators, mostly with a U, the highest optical frequency at Γ, without any longitudinal shift, was typically 1% from the measured one and at worst 35% (17 crystals), and the entropy, which lacks the spins' part, up to 22% too low (4)."}, "notes": ["The force constants are from frozen waves at 6 distinct wavevectors, on a superlattice that is at least 8 Å across.", "The LO–TO splitting is from Born charges and ε∞ found by perturbation theory with PBEsol+U, on the crystal as relaxed in PBEsol+U, with a U of 3.9 eV on Mn, so the longitudinal modes and the highest frequency are less sure than the rest.", "The optical frequencies at Γ are without the shift of the longitudinal modes.", "On a superlattice under 10 Å across the displacements may be off by 5% or more, since it has few of the long waves on which they rest.", "The sums over the modes are given whether or not the crystal survives to each temperature, and leave out anharmonicity, thermal expansion and the spins' part.", "An instability between the calculated wavevectors could be missed, as could a weak one to a uniform strain.", "The Debye temperature is that of a Debye spectrum with the same mean frequency, and can lie far from the usual one, which rests on the sound waves.", "The dispersion's lines are in the reciprocal axes of the conventional cell, and run from Γ up to the wave that doubles the primitive cell. A point with * is interpolated, which is least sure for the lowest branches, and can make a real mode imaginary. At ζ = 0 the longitudinal modes have their shift for that direction. On a superlattice under 10 Å across, a low mode with * can be off by half or more, as one was in our test of HfVGe.", "The remaining notes are on the crystal's structure and ground state.", "r²SCAN can choose the wrong magnetic order, or give one to a crystal that really has none."], "caution": "The crystal's structure or ground state is in some doubt; see the notes after the results.", "values": {"has_imaginary_modes": false, "highest_frequency_cm-1": 403, "optical_frequencies_at_gamma_cm-1": [115, 115, 152, 183, 189, 189, 215, 215, 239, 258, 258, 304, 343, 343, 353], "highest_longitudinal_frequency_at_gamma_cm-1": 397, "frequencies_at_zone_boundary_cm-1": {"Z": [57, 57, 92, 96, 96, 160, 160, 202, 202, 207, 207, 253, 256, 256, 299, 342, 342, 403], "R": [83, 83, 86, 86, 160, 160, 191, 191, 206, 206, 227, 227, 300, 300, 309, 309, 322, 322], "X": [91, 91, 96, 96, 154, 154, 180, 180, 203, 203, 224, 224, 301, 301, 304, 304, 329, 329], "M": [104, 104, 122, 122, 151, 151, 175, 175, 185, 185, 224, 224, 239, 239, 317, 317, 374, 374], "A": [109, 109, 126, 126, 150, 150, 163, 163, 205, 205, 224, 224, 238, 238, 310, 310, 370, 370]}, "dispersion_cm-1": {"(ζ, 0, 0)": {"ζ = 0": [0, 0, 0, 115, 115, 152, 183, 189, 192, 215, 215, 239, 258, 301, 304, 343, 343, 353], "ζ = 1/8*": [27, 28, 46, 113, 120, 153, 176, 190, 200, 213, 214, 237, 261, 294, 311, 340, 340, 350], "ζ = 1/4*": [53, 54, 84, 109, 132, 154, 166, 194, 207, 211, 212, 233, 270, 290, 318, 331, 332, 344], "ζ = 3/8*": [75, 77, 102, 103, 145, 159, 163, 195, 198, 207, 220, 228, 284, 293, 317, 319, 323, 336], "ζ = 1/2": [91, 91, 96, 96, 154, 154, 180, 180, 203, 203, 224, 224, 301, 301, 304, 304, 329, 329]}, "(ζ, ζ, 0)": {"ζ = 0": [0, 0, 0, 115, 115, 152, 183, 189, 192, 215, 215, 239, 258, 301, 304, 343, 343, 353], "ζ = 1/8*": [37, 40, 64, 118, 119, 152, 173, 187, 209, 209, 214, 236, 251, 308, 309, 328, 346, 348], "ζ = 1/4*": [70, 76, 110, 123, 130, 150, 165, 184, 196, 208, 228, 233, 238, 289, 315, 332, 335, 357], "ζ = 3/8*": [95, 98, 122, 123, 144, 149, 169, 181, 184, 194, 228, 236, 236, 245, 317, 322, 361, 369], "ζ = 1/2": [104, 104, 122, 122, 151, 151, 175, 175, 185, 185, 224, 224, 239, 239, 317, 317, 374, 374]}, "(0, 0, ζ)": {"ζ = 0": [0, 0, 0, 115, 115, 152, 183, 189, 189, 215, 215, 254, 258, 258, 304, 343, 343, 397], "ζ = 1/8*": [19, 19, 32, 113, 113, 153, 181, 190, 190, 214, 214, 254, 258, 258, 303, 343, 343, 398], "ζ = 1/4*": [37, 37, 60, 107, 107, 156, 174, 194, 194, 212, 212, 253, 257, 257, 302, 342, 342, 400], "ζ = 3/8*": [51, 51, 83, 100, 100, 158, 165, 199, 199, 209, 209, 253, 256, 256, 300, 342, 342, 403], "ζ = 1/2": [57, 57, 92, 96, 96, 160, 160, 202, 202, 207, 207, 253, 256, 256, 299, 342, 342, 403]}}, "density_of_states": {"bin_width_cm-1": 25, "percent_of_modes": [0, 1, 3, 10, 8, 5, 11, 9, 12, 11, 4, 3, 10, 8, 4, 0, 0]}, "mean_frequency_cm-1": 208, "mean_frequency_by_element_cm-1": {"Li": 302, "Mn": 168, "As": 155}, "debye_temperature_of_the_mean_frequency_K": 399, "widest_gap_cm-1": 0, "zero_point_energy_meV_per_atom": 38.7, "vibrational_free_energy_meV_per_atom": {"50 K": 38, "100 K": 36, "200 K": 21, "298 K": -4, "600 K": -123, "1000 K": -338}, "vibrational_entropy_J_per_K_mol_atoms": {"50 K": 2.2, "100 K": 8.3, "200 K": 20.1, "298 K": 28.7, "600 K": 45.3, "1000 K": 57.8}, "isochoric_heat_capacity_J_per_K_mol_atoms": {"50 K": 5.0, "100 K": 13.0, "200 K": 20.4, "298 K": 22.7, "600 K": 24.3, "1000 K": 24.7}, "isochoric_specific_heat_at_298_K_J_per_g_K": 0.497, "mean_on_site_force_constant_N_per_m": {"Li": 38, "Mn": 102, "As": 123}, "rms_displacement_along_one_axis_at_298_K_Å": {"Li": 0.13, "Mn": 0.094, "As": 0.089}, "rms_displacement_along_one_axis_at_0_K_Å": {"Li": 0.092, "Mn": 0.047, "As": 0.042}, "rms_displacement_by_axis_at_298_K_Å": {"Li": {"c": 0.126, "perpendicular to c": 0.132}, "Mn": {"c": 0.099, "perpendicular to c": 0.091}, "As": {"c": 0.089, "perpendicular to c": 0.089}}}, "structure": {"origin_choice": 2, "cell": {"a": 4.218, "c": 6.122}, "sites": [["Li", "2a", 0.75, 0.25, 0], ["Mn", "2b", 0.75, 0.25, 0.5], ["As", "2c", 0.25, 0.25, 0.2617]], "relaxed_in": "r²SCAN", "starting_structure": "a measured one from the Crystallography Open Database"}, "ground_state": {"method": "r²SCAN", "program": "dft", "energy_above_hull_meV_per_atom": 0, "magnetic_order": "antiferromagnetic"}, "notes_on_the_results": {"notes": ["The zone's boundary is listed only where a wave doubles the cell. The softest mode there has 50% of its kinetic energy on As and 50% on Mn, and moves the atoms mostly perpendicular to c. Mn moves furthest.", "The spectrum has no gap wider than 6 cm⁻¹.", "The forces are those of its calculated antiferromagnetic order at 0 K.", "The remaining notes are on the crystal's structure and ground state.", "Without a U, the gap in r²SCAN of a compound with moments on an open d shell can be several times too narrow."]}, "run_times": {"this_property": ["r²SCAN single point (12 atoms, 256 k-points, spin-polarised): 23 s on 4 vCPUs (AMD EPYC).", "r²SCAN single point, 18 runs (spin-polarised): from 17 s (12 atoms, 256 k-points) to 44 s (24 atoms, 128 k-points) on 16 vCPUs (AMD EPYC), summing to 9.6 min.", "PBEsol+U single point, 2 runs (12 atoms, spin-polarised): 8 s (50 k-points) and 10 s (243 k-points) on 4 vCPUs (AMD EPYC).", "PBEsol+U relaxation (12 atoms, 50 k-points, spin-polarised, 6 steps): 14 s on 4 vCPUs (AMD EPYC).", "PBEsol+U single point with band energies, 2 runs (12 atoms, 243 k-points, spin-polarised): 14 s (bands at 6 k-points) and 23 s (bands at 41 k-points) on 4 vCPUs (AMD EPYC).", "PBEsol+U DFPT permittivity and Born charges with their ground state (12 atoms, 100 k-points, further k-points of its own for the field's response, spin-polarised): 46 s on 16 vCPUs (Intel Xeon).", "phonopy, phonon spectrum and thermal properties from given force constants (6 atoms): 2 s on 4 vCPUs (AMD EPYC).", "phonopy, phonon density of states from given force constants (6 atoms): 2 s on 4 vCPUs (AMD EPYC).", "phonopy, phonon dispersion from given force constants (6 atoms): 2 s on 4 vCPUs (AMD EPYC).", "Together these used 2.9 vCPU-hours."]}}